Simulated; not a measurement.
{"property": "energy of a planar fault", "host": "InAs", "host_structure": "zinc-blende", "fault": "antiphase boundary on (1 1 0)", "condition": "−3% of normal strain", "series": ["The antiphase boundary on (1 1 0) in zinc-blende InAs, by normal strain"], "definition": "The energy is the excess over the perfect crystal, for each unit of the fault's area. The two elements change places across the boundary, so that as built like atoms bond, as many of each. As it relaxed, its two sides moved 0.6 Å sideways from the ideal structure's. The strain lies along the normal, with the plane's lattice held, and the crystal free to shear. Every functional's energy is at r²SCAN's constant normal stress, and counts the work done against that, which is most of the strain's effect, so their agreement on it says little.", "method": "r²SCAN, with plane waves and PAW, in a periodic cell of 56 atoms with no vacuum, and two boundaries in its 59 Å. Its structure was searched for in the unstrained neutral crystal. The learned potential PET-MAD relaxed 4 shaken starts, and 4 in cells doubled in the plane. r²SCAN relaxed the ideal structure, the potential's lowest and a shake of the best, with the atoms and the cell's third vector free. No atom was added or removed. The best was then shaken and relaxed again with the normal strain, so a quite different form that this favours would be missed. The plane waves faded out smoothly about a cutoff of 390 eV, with Gaussian smearing of 0.01 eV, and energies are taken to zero width. It was relaxed on 6×5×1 k-points, and its energy is on 11×8×1. The DFT code's search for lower electronic states ran on each final structure, and included magnetic ones. HSE06, PBEsol and LDA repeated it as single points on r²SCAN's structures, at 300, 300 and 300 eV. The structures were scaled by 0.996 for PBEsol and 0.986 for LDA, which brings the pure host to that functional's own volume. HSE06 took the coarser mesh, and its energies add r²SCAN's change from that to the finer one. TASK gave band edges alone. There is no spin–orbit coupling, and no vibration or temperature. Neighbours are listed out to 3.23 Å, or to 1.22 times the nearest one's distance if that is more.", "known_errors": "Boundaries of this sort haven't been checked against measurements. Cells half as long again moved 14 faults' energies by 1.2 mJ/m² (0.5%) on average, and at most by 9 (2.5%). A search with about three times the starts changed none of 19 boundaries drawn at random. The effect of strain or of carriers hasn't been checked against measurements.", "doubts": ["Some of these results are doubtful; see the notes after them."], "fault_energy_mJ_per_m2": {"r2SCAN": 453, "HSE06": 446, "PBEsol": 373, "LDA": 379}, "agreement": "The methods agree on the sign. They span 80, or 19% of their mean size.", "band_edges": {"about": "These are one-electron levels of the repeated cell, with no exciton. Each shift is from the perfect crystal's edge, aligned by the atoms' potentials midway between faults, and a narrowing over the gap means that the bands overlap. r²SCAN looked for the edges at the crystal's valleys and along lines of the plane's zone, and the other functionals took its best k-points, which are in the cell's first two reciprocal vectors. A share is a level's within 4 Å of a fault's middle, where 29% of the atoms lie. A level that the fault binds weakly or repels depends on the faults' spacing. A shift away from the gap comes from the repetition, and a lone fault has none. Against 12 measured falls of an exciton's energy at stacking faults, HSE06's narrowing had a median error of 23% (0.03 eV). It was within 15% for six of seven faults in 4H-SiC and 78% too large for the (4,1) fault, and 31 to 52% too small in GaN, ZnO and GaAs. Other boundaries' levels weren't checked. Cells half as long again moved five narrowings by 0.02 eV (14%) on average, and more than doubled 3C-SiC's, which is polar.", "HSE06": {"perfect_gap_eV": 0.369, "narrowing_eV": 0.229, "last_filled_level": {"shift_eV": 0.251, "share_near_a_fault": 0.43, "k_in_the_plane": [0.0, 0.0]}, "first_empty_level": {"shift_eV": 0.022, "share_near_a_fault": 0.25, "k_in_the_plane": [0.0, 0.0]}}, "r2SCAN": {"perfect_gap_eV": 0.104, "narrowing_eV": 0.105, "last_filled_level": {"shift_eV": 0.231, "share_near_a_fault": 0.42, "k_in_the_plane": [0.025, 0.0]}, "first_empty_level": {"shift_eV": 0.127, "share_near_a_fault": 0.41, "k_in_the_plane": [0.0, 0.0]}}, "TASK": {"perfect_gap_eV": 0.701, "narrowing_eV": 0.301, "last_filled_level": {"shift_eV": 0.306, "share_near_a_fault": 0.47, "k_in_the_plane": [0.0, 0.0]}, "first_empty_level": {"shift_eV": 0.005, "share_near_a_fault": 0.25, "k_in_the_plane": [0.0, 0.0]}}, "agreement_on_the_narrowing": "The methods agree on the sign. They span 0.196, or 93% of their mean size."}, "at_the_fault_r2SCAN": {"energy_for_each_cell_of_the_plane_meV": 746.1, "area_of_that_cell_ang2": 26.39, "on_the_coarser_mesh_mJ_per_m2": 451, "expansion_along_the_normal_ang": 0.032, "nearest_inequivalent_atoms": [{"element": "In", "height_ang": -5.3, "neighbours_ang": "2 As at 2.603, 2 As at 2.626", "bader_charge_e": 0.84}, {"element": "As", "height_ang": -5.21, "neighbours_ang": "1 In at 2.619, 3 In at 2.625", "bader_charge_e": -0.84}, {"element": "As", "height_ang": -3.21, "neighbours_ang": "1 In at 2.601, 1 In at 2.614, 2 In at 2.621", "bader_charge_e": -0.85}, {"element": "In", "height_ang": -3.12, "neighbours_ang": "3 As at 2.622, 1 As at 2.653", "bader_charge_e": 0.84}, {"element": "As", "height_ang": -1.07, "neighbours_ang": "1 As at 2.430, 3 In at 2.656", "bader_charge_e": -0.57}, {"element": "In", "height_ang": -1.0, "neighbours_ang": "1 As at 2.614, 2 As at 2.657, 1 In at 2.733", "bader_charge_e": 0.59}]}, "perfect_crystal_r2SCAN": {"space_group": "F-43m (216)", "unstrained_cell_to_which_the_indices_refer": {"a_ang": 6.109, "b_ang": 6.109, "c_ang": 6.109, "alpha": 90.0, "beta": 90.0, "gamma": 90.0}, "bulk_modulus_at_fixed_shape_and_sites_GPa": 57, "unstrained_gap_eV": 0.09, "stress_xx_yy_zz_GPa_tension_positive": [-0.9, -1.5, -3.3], "atoms": [{"element": "In", "neighbours_ang": "2 As at 2.612, 2 As at 2.627", "bader_charge_e": 0.85}, {"element": "As", "neighbours_ang": "2 In at 2.612, 2 In at 2.627", "bader_charge_e": -0.85}]}, "structure_r2SCAN": {"space_group": "Pnnm (58)", "cell_ang": [[4.32, 0.0, 0.0], [0.0, 6.109, 0.0], [0.0, 0.0, 58.727]], "atoms_ang": ["In 2.159 3.359 1.007", "As -0.001 4.854 1.033", "In -0.001 0.304 3.131", "As 2.159 1.798 3.101", "In 2.159 3.360 5.189", "As -0.001 4.855 5.230", "In -0.001 0.303 7.335", "As 2.159 1.796 7.278", "In 2.159 3.367 9.356", "As -0.001 4.857 9.443", "In -0.001 0.337 11.532", "As 2.159 1.820 11.447", "In 2.159 3.223 13.653", "As -0.001 4.770 13.587", "As -0.001 -0.181 15.723", "In 2.159 1.365 15.657", "As 2.159 2.768 17.863", "In -0.001 4.251 17.778", "As -0.001 -0.269 19.867", "In 2.159 1.221 19.955", "As 2.159 2.792 22.032", "In -0.001 4.286 21.975", "As -0.001 -0.267 24.080", "In 2.159 1.228 24.121", "As 2.159 2.791 26.209", "In -0.001 4.285 26.179", "As -0.001 -0.265 28.277", "In 2.159 1.229 28.303", "As 2.159 2.789 30.396", "In -0.001 4.284 30.371", "As -0.001 -0.264 32.465", "In 2.159 1.230 32.495", "As 2.159 2.788 34.594", "In -0.001 4.282 34.553", "As -0.001 -0.262 36.642", "In 2.159 1.231 36.698", "As 2.159 2.785 38.807", "In -0.001 4.276 38.719", "As -0.001 -0.287 40.811", "In 2.159 1.196 40.895", "As 2.159 2.873 42.951", "In -0.001 4.420 43.016", "In -0.001 0.168 45.021", "As 2.159 1.715 45.087", "In 2.159 3.392 47.142", "As -0.001 4.875 47.226", "In -0.001 0.312 49.318", "As 2.159 1.803 49.231", "In 2.159 3.357 51.339", "As -0.001 4.850 51.395", "In -0.001 0.306 53.484", "As 2.159 1.801 53.443", "In 2.159 3.358 55.542", "As -0.001 4.852 55.572", "In -0.001 0.305 57.666", "As 2.159 1.799 57.641"]}, "notes_on_the_results": {"doubts": ["In HSE06 the DFT code warned of gap_may_close. That is a numerical caution on a cell with little or no gap, and not a finding."]}, "run_times": ["r²SCAN relaxation of the perfect crystal, in the DFT code (2 atoms): 10 s on 8 vCPUs (AMD EPYC).", "a search of a boundary's structures on the learned potential PET-MAD (56 atoms): 46 s on 16 vCPUs (AMD EPYC).", "r²SCAN relaxation of a fault, with single points of it and of the perfect crystal, in the DFT code (56 atoms): 1,169 s on 16 vCPUs (AMD EPYC).", "r²SCAN relaxation of a fault under its strain or carriers, with single points of it and of the perfect crystal, in the DFT code (56 atoms): 1,929 s on 16 vCPUs (Intel Xeon).", "HSE06 single points on r²SCAN's structures, in the DFT code (56 atoms): 987 s on 16 vCPUs (AMD EPYC).", "PBEsol search for the perfect crystal's volume, in the DFT code (2 atoms): 4 s on 8 vCPUs (AMD EPYC).", "PBEsol single points on r²SCAN's structures, in the DFT code (56 atoms): 155 s on 16 vCPUs (AMD EPYC).", "LDA search for the perfect crystal's volume, in the DFT code (2 atoms): 4 s on 8 vCPUs (AMD EPYC).", "LDA single points on r²SCAN's structures, in the DFT code (56 atoms): 204 s on 16 vCPUs (Intel Xeon).", "TASK single points on r²SCAN's structures, in the DFT code (56 atoms): 241 s on 32 vCPUs (AMD EPYC)."]}